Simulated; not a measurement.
{"formula": "Ti5MoGa3", "space_group": "P6_3/mcm", "property": "Bader charges", "method": {"name": "r²SCAN, with Bader's analysis of the density", "program": "our DFT code", "known_error": "In our tests on over 100 crystals, our DFT code's and VASP's mean charges of an element differed by 0.01 e in the median, and by about 0.3 e at most, in perchlorates, where our DFT code's match a calculation with all the electrons."}, "notes": ["Sites are numbered by element in the order of the structure's list, and are given only where an element's atoms differ by 0.05 e or more.", "A range is over the atoms of one site, which the magnetic order or its distortion makes unlike.", "A Bader charge is not an oxidation state: in a salt it's usually smaller, and in an alloy it also counts how the atoms share the space.", "Our own script averages the atoms' charges, and gives any maximum of the density on a bond between two like atoms of a non-metal or metalloid to those atoms.", "Electrons between the atoms, as in an electride, count as an atom's unless the density has a maximum there.", "The remaining notes are on the crystal's structure and ground state.", "r²SCAN can give a metal moments that are too large, or that the real one lacks, and can choose the wrong order."], "caution": "The crystal's structure or ground state is in some doubt; see the notes after the results.", "values": {"mean_charges_e": {"Ti": 0.93, "Mo": -0.32, "Ga": -1.44}, "charges_of_unlike_sites_e": {"Ti1": {"from": 0.74, "to": 0.8}, "Ti2": 1.03}, "mean_basin_volumes_Å3": {"Ti": 12.2, "Mo": 18.7, "Ga": 20.7}}, "structure": {"cell": {"a": 7.797, "c": 5.385}, "sites": [["Ti", "4d", "1/3", "2/3", 0], ["Ti", "6g", 0.3269, 0, 0.25], ["Mo", "2b", 0, 0, 0], ["Ga", "6g", 0.6632, 0, 0.25]], "relaxed_in": "r²SCAN", "starting_structure": "a calculated one from the Alexandria database"}, "ground_state": {"method": "r²SCAN", "program": "our DFT code", "energy_above_hull_meV_per_atom": 52, "magnetic_order": "ferromagnetic"}, "notes_on_the_results": {"notes": ["The remaining notes are on the crystal's structure and ground state.", "In its magnetic order, a distortion shifts atoms by up to 0.03 Å, which is averaged out in the structure that is given."]}, "run_times": {"this_property": ["Our DFT code, r²SCAN single point with Bader charges (18 atoms, 432 k-points, spin-polarised): 3.0 min on 16 vCPUs (Intel Xeon)."]}}